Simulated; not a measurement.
{"formula": "FeNiRh", "space_group": "Imm2", "property": "electric field gradients and quadrupole couplings", "method": {"name": "r²SCAN", "program": "our DFT code", "known_error": "In our tests on 74 crystals, none a known magnet or with a U, 83 quadrupole couplings lay typically 10% from the measured ones, but small ones can be far off, and in four salts with nearly degenerate d orbitals Fe's Mössbauer splittings were mostly 1.6 to 3 times too large."}, "notes": ["The gradients are for atoms at rest. Vzz is the tensor's principal value of largest size. A coupling is the size of eQVzz/h, for the isotope's tabulated quadrupole moment Q (Stone, IAEA, INDC(NDS)-0833, 2021).", "The gradient at Ni is less sure than the known error says. In our repeats of gradients over 0.3 × 10²¹ V/m² that passed our other checks, our DFT code's and VASP's sizes differed by over a quarter at 17 of 48 sites of Ni and 12 of 44 of Ir, against 4% of all others.", "The gradients are those of the magnetic state, whose order, uneven filling of the orbitals or slight distortion can give a site a gradient or an asymmetry that the structure's symmetry forbids. Where it makes a site's atoms differ, the largest is given. An NQR line leaves out the hyperfine field of that order, which would split it.", "The remaining notes are on the crystal's structure and ground state.", "r²SCAN puts the magnetic metals Cr, Fe and Co too low in energy beside many of their compounds, so one that has been made can seem unstable, most of all where that element is among its competing phases.", "r²SCAN can give a metal moments that are too large, or that the real one lacks, and can choose the wrong order."], "caution": "Some of these results are doubtful; see the notes after them.", "values": {"sites": {"Fe": {"Vzz_1e21_V_per_m2": 1.33, "asymmetry": 0.12}, "Ni": {"Vzz_1e21_V_per_m2": -5.68, "asymmetry": 0.68, "Vzz_axis": "along b", "isotope": "61Ni", "quadrupole_coupling_size_MHz": 22.3, "highest_NQR_line_MHz": 12.0}, "Rh": {"Vzz_1e21_V_per_m2": 3.11, "asymmetry": 0.8}}}, "structure": {"cell": {"a": 2.854, "b": 2.999, "c": 8.75}, "sites": [["Fe", "2a", 0, 0, 0], ["Ni", "2a", 0, 0, 0.3516], ["Rh", "2a", 0, 0, 0.6667]], "relaxed_in": "r²SCAN", "starting_structure": "a calculated one from the Alexandria database"}, "ground_state": {"method": "r²SCAN", "program": "our DFT code", "energy_above_hull_meV_per_atom": 97, "magnetic_order": "ferromagnetic"}, "notes_on_the_results": {"notes": ["By Löwdin's projections, Ni's d orbitals hold 8.75 electrons, and dxy + dx²−y² − (dxz + dyz)/2 − dz² is −0.19, with z along the axis of Vzz. These counts move charge from anions to cations, so they compare only between sites with like neighbours, and to about 0.03 electron. A positive imbalance makes Vzz more positive, but uneven p orbitals, which aren't counted, often outweigh it.", "At Fe and Rh, a coarser mesh of k-points may change the gradient by up to a quarter, or by 0.04 × 10²¹ V/m² where it is small.", "Where the asymmetry is near 1, Vzz's sign and axis say little.", "The remaining notes are on the crystal's structure and ground state.", "The crystal's relaxation moved far from the starting structure.", "The ground state leaves out spin–orbit coupling, which is strong on Rh, and can change or remove the moments, and with them the order and any gap."]}, "run_times": {"this_property": ["Our DFT code, r²SCAN single point with electric field gradients, 2 runs (3 atoms, spin-polarised): 78 s (10,800 k-points) and 2.0 min (26,244 k-points) on 16 vCPUs.", "Our DFT code, r²SCAN single point (3 atoms, 6,480 k-points, spin-polarised): 72 s on 16 vCPUs (Intel Xeon).", "Together these used 73 vCPU-minutes."]}}